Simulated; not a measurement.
{"formula": "FeVTe3", "space_group": "P2_1/m", "property": "band gap", "method": {"name": "HSE06, without phonons or spin–orbit coupling", "program": "dft", "known_error": "In our tests HSE06 left no gap in two magnets that are measured to have one of about 1 eV or more."}, "notes": ["The calculation keeps the crystal's symmetry, so it could miss a gap that needs orbitals or charges to order, or atoms to pair.", "The remaining notes are on the crystal's structure and ground state.", "r²SCAN+rVV10 can give a metal moments that are too large, or that the real one lacks, and can choose the wrong order."], "caution": "The crystal's structure or ground state is in some doubt; see the notes after the results.", "values": {"band_gap_eV": 0.0}, "structure": {"cell": {"a": 7.577, "b": 3.665, "c": 10.284, "beta": 115.09}, "sites": [["Fe", "2e", 0.0417, 0.25, 0.4079], ["V", "2e", 0.9601, 0.25, 0.8078], ["Te", "2e", 0.2268, 0.25, 0.6851], ["Te", "2e", 0.3185, 0.25, 0.3357], ["Te", "2e", 0.7922, 0.25, -0.0001]], "relaxed_in": "r²SCAN+rVV10", "starting_structure": "a calculated one from the Alexandria database"}, "ground_state": {"method": "r²SCAN+rVV10", "program": "dft", "energy_above_hull_meV_per_atom": 65, "band_gap_eV": 0.0, "band_gap_with_spin_orbit_eV": 0.0, "magnetic_order": "antiferromagnetic"}, "notes_on_the_results": {"notes": ["The bands touch, cross or nearly do, so any gap is under 0.05 eV.", "The band edges aren't followed once the gap has closed, so how far the bands overlap or have crossed is unknown.", "The remaining notes are on the crystal's structure and ground state.", "The ground state's bands, in r²SCAN+rVV10, touch or overlap only slightly, and that functional can close a real gap."]}, "run_times": {"this_property": ["HSE06 single point with band energies, 2 runs (20 atoms, 30 k-points, bands at 11 k-points, spin-polarised): 1.8 to 2.3 min each on 32 vCPUs.", "PBEsol+U single point, 6 runs (20 atoms, 8 k-points, spin-polarised): 20 to 95 s each on 4 vCPUs (Intel Xeon), summing to 3.9 min.", "PBEsol+U search for the lowest filling of the orbitals (20 atoms, 8 k-points, spin-polarised, light settings): 3.0 min on 4 vCPUs (Intel Xeon).", "Together these used 2.6 vCPU-hours."]}}